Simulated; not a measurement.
{"subject": "Diffusion of one Zn adatom on Zr(0001)", "series": ["Adatoms on Zr(0001), in which the adatom changes", "Zn adatoms on metals' close-packed faces, in which the substrate's metal changes"], "substrate": "The cell has Zr₆₄ and one adatom, in 12.74 × 12.74 Å at 60°, and is 22.8 Å high. It was cut from the hcp crystal (a = 3.185 Å in PBEsol, and r²SCAN+rVV10's c/a of 1.589), with close-packed rows along x, and its lowest 32 atoms are held. The clean slab was relaxed in each semilocal method, also from one random shake, which found nothing lower by over 0.02 eV. No other reconstruction was tried, whatever the real face does.", "method": {"PBEsol": "Plane-wave PAW in the DFT code, with a cutoff of 420 eV (the middle of a smooth one), 3 × 3 k-points centred on Γ, Gaussian smearing of 0.15 eV extrapolated to zero, and a dipole correction. Sites and saddles were run without spin, unless a test of each found a lower magnetic state. Each site and saddle is converged to 0.03 eV/Å on DFT's own forces, and each saddle's DFT curvature along its path is negative or nearly zero, unless a doubt says otherwise. Forces had an SCF tolerance of 1e-6 eV an atom, which is looser than the default. Each energy had the default, and the program's search for lower electronic states. In a magnetic slab that search keeps the order of the slab's moments.", "r²SCAN+rVV10": "Converged in the same way at its own lattice constant (+1.5%), with a cutoff of 450 eV. Its points began at PBEsol's, and it had no search of its own for other sites or paths.", "RPBE": "Converged in the same way at its own lattice constant (+2.4%), with a cutoff of 420 eV. Its points began at PBEsol's, and it had no search of its own for other sites or paths.", "search": "The learned potential PET-MAD-S v1.6.0 and then PET-OMAD-S v1.0.0, corrected to this case's 14 PBEsol points, proposed the structures. From 6 unlike places it found 2 sites and traced 2 paths between sites, and 6 exchanges with one surface atom, of which DFT followed the lowest if it came within about 0.6 eV of the hops. Every energy here is DFT's, but which sites a saddle joins, and the stability of each point in other directions, rest on that corrected potential. An exchange that DFT didn't follow can still end far below the adatom's lowest site.", "left_out": "The energies have no zero-point or thermal part, and no spin–orbit coupling. The cell is neutral, and the surface has no defects but those named."}, "known_errors": ["Against 87 measured barriers on flat faces, mostly of metals, r²SCAN+rVV10's median error is 26% (0.08 eV), more often too high than too low, which misses our mark of 20%. Between cases that share an adatom or a substrate and differ by over 0.1 eV, it has the right order in 169 of 186 pairs, with a mean error of 47% of the mean difference. The measurements have errors too, and those of different laboratories sometimes differ severalfold. On the 67 that all three have, the median errors are 25% in r²SCAN+rVV10, 26% in PBEsol and 19% in RPBE.", "Against 26 measured adsorption energies of metal atoms, nearly all on metals, r²SCAN+rVV10's median error is 26% (0.53 eV; always guessing the measured median gives 15%), and it binds too strongly in 21. That misses our mark of 10%.", "A harder search from other starts, begun on another potential, was made for 24 random cases of this sort. It changed none of 31 barriers by over 0.03 eV, and 2 more had a value in only one of the searches. Rearranged structures are only met by chance, and it met one over 0.1 eV below the usual search's lowest in 1 of those cases. In one its lowest site was 1.6 eV (20%) higher.", "In 15 random cases on flat metals, two more layers with a finer k-mesh and more vacuum changed barriers by a mean of 0.01 eV (2% of their mean size) and at most 0.03 eV, and adsorption energies by a mean of 0.04 eV (1% or less of their mean size) and at most 0.14 eV. In 1 case the larger cell gave no barrier. In one more the two cells' lowest sites were unlike structures, 2.8 eV apart.", "In 11 random cases on flat metals, a wider cell changed barriers by a mean of 0.01 eV (3% of their mean size) and at most 0.07 eV, and adsorption energies by a mean of 0.04 eV (1% of their mean size) and at most 0.11 eV. In one more the two cells' lowest sites were unlike structures, 1.1 eV apart."], "meanings": "An adsorption energy is from the clean slab and the free atom, and is negative where the atom binds. A barrier for hopping is the highest saddle on the lowest route that was found from the adatom's lowest site to a copy of it, less that site's energy. A structure counts as rearranged, and not as a site, if an atom of the slab has left its place, or if the adatom lies over 2 Å below where it would touch the slab from above (by covalent radii).", "doubts": ["Some of these results are doubtful; see the notes after them."], "energies_eV": {"barrier for hopping, in the easiest direction": {"PBEsol": 0.112, "r²SCAN+rVV10": 0.197, "RPBE": 0.123}, "adsorption energy": {"PBEsol": -1.773, "r²SCAN+rVV10": -1.854, "RPBE": -1.137}}, "agreement_between_methods": ["The barrier for hopping spans 0.085 eV among these 3 methods, or 59% of their mean size.", "The adsorption energy spans 0.717 eV among these 3 methods, or 45% of their mean size.", "They agree on the sign of each energy that more than one of them gives."], "rates_per_second": {"about": "At 25, 100, 250 and 400 °C, for crossing one copy of that saddle from the site that its barrier counts from, by transition-state theory with no tunnelling or recrossing. Every method takes PBEsol's prefactors, which treat the adatom alone, on a held slab, as a quantum harmonic oscillator. The prefactors haven't been checked against measurements, and an error of 0.1 eV in a barrier changes a rate 49-fold at 25 °C and 5.6-fold at 400 °C.", "hopping, in the easiest direction": {"prefactor": "2.2e12, 2.2e12, 2.2e12, 2.2e12 (from vibrations of 2.2, 2.2 and 4.1 THz at the site, and 2.3 and 4.2 THz across the saddle)", "note": "The barrier is under 3 kT from 250 °C in PBEsol and RPBE. The motion is then no longer by separate hops, and the rate is only a scale.", "PBEsol": "2.8e10, 6.7e10, 1.8e11, 3.2e11", "r²SCAN+rVV10": "1.0e9, 4.8e9, 2.8e10, 7.3e10", "RPBE": "1.8e10, 4.8e10, 1.4e11, 2.6e11", "fastest_over_slowest": "27, 14, 6.6, 4.3"}}, "routes_in_PBEsol": {"barrier for hopping, in the easiest direction": "Routes of this height span the whole plane. On the corrected potential one of them has 2 moves, of 1.8 and 1.8 Å, and advances by (1.6, -2.8) Å."}, "sites_and_saddles_in_PBEsol": {"lowest site": {"place": "an hcp hollow (above an atom of the second layer)", "nearest_neighbours_A": "3 Zr at 2.79", "height_over_the_clean_slab's_outermost_atom_A": 2.02, "most_displaced_atom_of_the_slab": "Zr, by 0.08 Å", "adatom's_Hirshfeld_moment_muB": 0.0, "change_in_the_work_function_eV": -0.07, "atoms_around_the_adatom_A": "Zn 0.00 0.00 0.00; Zr 1.62 -0.93 -2.08; Zr 0.00 1.87 -2.08; Zr -1.62 -0.93 -2.08; Zr 0.00 -3.67 -1.95; Zr 3.18 1.84 -1.95; Zr -3.19 1.84 -1.95"}, "saddle of the hop": {"energy_over_the_lowest_site_eV": 0.112, "place": "0.5 Å from a bridge", "nearest_neighbours_A": "1 Zr at 2.73, 1 Zr at 2.76, 1 Zr at 3.01", "height_over_the_clean_slab's_outermost_atom_A": 2.05, "most_displaced_atom_of_the_slab": "Zr, by 0.15 Å", "adatom's_Hirshfeld_moment_muB": 0.0, "change_in_the_work_function_eV": -0.07, "adatom's_rough_share_of_the_motion_along_the_path": 0.86, "atoms_around_the_adatom_A": "Zn 0.00 0.00 0.00; Zr 1.19 1.16 -2.17; Zr -0.44 -1.67 -2.14; Zr -1.98 1.11 -1.99; Zr 2.67 -1.58 -1.95; Zr -0.44 3.86 -1.98"}, "other site 1": {"energy_over_the_lowest_site_eV": 0.108, "place": "an fcc hollow (above no atom of the second layer)", "nearest_neighbours_A": "1 Zr at 2.80, 1 Zr at 2.81, 1 Zr at 2.82", "height_over_the_clean_slab's_outermost_atom_A": 2.06, "most_displaced_atom_of_the_slab": "Zr, by 0.10 Å", "adatom's_Hirshfeld_moment_muB": 0.0, "change_in_the_work_function_eV": -0.06, "atoms_around_the_adatom_A": "Zn 0.00 0.00 0.00; Zr 1.59 0.93 -2.11; Zr -0.02 -1.86 -2.11; Zr -1.63 0.93 -2.11; Zr 3.13 -1.82 -1.97; Zr -0.02 3.63 -1.97; Zr -3.17 -1.82 -1.98"}}, "clean_surface": {"work_function_eV": {"PBEsol": 4.28, "r²SCAN+rVV10": 4.06, "RPBE": 4.03}, "top_layer's_d_band_centre_from_the_Fermi_level_eV": {"PBEsol": {"Zr": 1.35}}, "largest_Hirshfeld_moment_of_an_atom_muB": {"PBEsol": 0.0, "r²SCAN+rVV10": 1.06, "RPBE": 0.62}}, "free_atom": {"moment_muB": {"PBEsol": 0.0, "r²SCAN+rVV10": 0.0, "RPBE": 0.0}}, "notes_on_the_results": {"doubts": ["For the lowest site, saddle of the hop, other site 1 and clean slab, the program warned in RPBE that it couldn't confirm the electronic state as the lowest.", "The clean slab is magnetic in r²SCAN+rVV10 (up to 1.06 μB on an atom) and RPBE (up to 0.62 μB on an atom), but not in PBEsol. That magnetism may be an error of the functional, which its values then carry."]}, "run_times": ["r²SCAN+rVV10 relaxation of a bulk metal in the DFT code (2 atoms): 15 s on 8 vCPUs (AMD EPYC).", "r²SCAN+rVV10 relaxation of a clean slab (64 atoms): 4,417 s on 16 vCPUs (AMD EPYC).", "PBEsol relaxation of a bulk metal in the DFT code (2 atoms): 10 s on 8 vCPUs (AMD EPYC).", "PBEsol relaxation of a clean slab, 2 runs (64 atoms): 70 to 541 s each on 16 vCPUs (AMD EPYC).", "search for sites and paths on the learned potential PET-MAD-S v1.6.0 (65 atoms): 179 s on 8 vCPUs (AMD EPYC).", "PBEsol single points that steer the search in the DFT code, 3 runs (65 atoms): 11 to 18 s each on one H100.", "search for sites and paths on the learned potential PET-OMAD-S v1.0.0, corrected to the DFT points so far, 3 runs (65 atoms): 66 to 354 s each on 8 vCPUs (AMD EPYC, Intel Xeon).", "PBEsol points that settle a minimum, and its search for lower states, in the DFT code, 2 runs (65 atoms): 34 to 39 s each on one H100.", "PBEsol points that settle a saddle, and its search for lower states, in the DFT code (65 atoms): 44 s on one H100.", "PBEsol single point of a clean slab, with the search for lower states, in the DFT code (64 atoms): 431 s on 16 vCPUs (AMD EPYC).", "PBEsol states of a free atom in the DFT code (1 atoms): 11 s on 8 vCPUs (AMD EPYC).", "PBEsol single points for the adatom's vibrations in the DFT code, 2 runs (65 atoms): 19 to 21 s each on one H100.", "r²SCAN+rVV10 single point of a clean slab, with the search for lower states, in the DFT code (64 atoms): 990 s on 16 vCPUs (AMD EPYC).", "r²SCAN+rVV10 states of a free atom in the DFT code (1 atoms): 23 s on 8 vCPUs (AMD EPYC).", "r²SCAN+rVV10 points that settle a minimum, and its search for lower states, in the DFT code, 2 runs (65 atoms): 78 to 81 s each on one H100.", "r²SCAN+rVV10 points that settle a saddle, and its search for lower states, in the DFT code (65 atoms): 88 s on one H100.", "RPBE relaxation of a bulk metal in the DFT code (2 atoms): 9 s on 8 vCPUs (AMD EPYC).", "RPBE relaxation of a clean slab, 2 runs (64 atoms): 153 to 916 s each on 16 vCPUs (Intel Xeon).", "RPBE single point of a clean slab, with the search for lower states, in the DFT code (64 atoms): 1,692 s on 16 vCPUs (Intel Xeon).", "RPBE states of a free atom in the DFT code (1 atoms): 7 s on 8 vCPUs (AMD EPYC).", "RPBE points that settle a minimum, and its search for lower states, in the DFT code, 2 runs (65 atoms): 41 to 52 s each on one H100.", "RPBE points that settle a saddle, and its search for lower states, in the DFT code (65 atoms): 67 s on one H100."]}